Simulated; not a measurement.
{"formula": "Sr4RhTaO8", "space_group": "Cmmm", "property": "Seebeck coefficient against doping and temperature", "of": {"carriers": "holes"}, "method": {"name": "Boltzmann equation at a constant relaxation time, on HSE06's bands with spin–orbit coupling, as our own script fitted them to its levels and r²SCAN's", "program": "The DFT code and BoltzTraP2 26.3.1", "known_error": "In our only tests with gaps over 1 eV in r²SCAN, on three oxides and TiCoSb, whose gaps reach 2.2 eV, it fell short of all 14 measured coefficients, typically by a third."}, "notes": ["BoltzTraP2 interpolated the bands from 216 k-points that symmetry leaves distinct, and misses further points near the edges by about 1 meV.", "Each mass is that of one parabolic band with as many holes and the same conductivity or Seebeck coefficient.", "The values without an axis are for grains of all orientations side by side.", "While one sign of carrier conducts, the coefficient depends on how the relaxation time changes with energy, and not on its length. The second set of values has scattering in proportion to the density of states, which in doped crystals missed measurements by more, nearly always falling short, and sometimes had the wrong sign.", "The highest power factor is sought among the dopings of 10¹⁷ to 10²¹ per cm³ that give the coefficient the carriers' own sign, and leave the Fermi level within 0.5 eV of the gap.", "Doping only moves the Fermi level in the static crystal's bands, which is crude at 10²¹ per cm³. Phonon drag and polarons are left out, and whether the crystal can be so doped or so heated isn't calculated.", "The remaining notes are on the crystal's structure and ground state.", "In our tests on compounds of Rh, Ir, Pd, Pt or Au with oxygen or a halogen, the gap in r²SCAN was typically 30 to 50% narrower than HSE06's, which may itself be too wide."], "values": {"net_doping_per_cm3": [1e+18, 1e+19, 1e+20, 1e+21], "seebeck_coefficient_microvolt_per_K": {"300 K": [688, 490, 292, 106], "600 K": [750, 552, 354, 157], "900 K": [787, 589, 391, 193]}, "seebeck_coefficient_with_scattering_by_density_of_states_microvolt_per_K": {"300 K": [648, 450, 252, 67], "600 K": [714, 515, 317, 121], "900 K": [762, 564, 366, 172]}, "seebeck_coefficient_by_axis_microvolt_per_K": {"a": {"300 K": [679, 481, 283, 94], "600 K": [736, 538, 340, 141], "900 K": [775, 577, 379, 182]}, "b": {"300 K": [746, 547, 349, 151], "600 K": [793, 594, 396, 194], "900 K": [812, 614, 415, 213]}, "c": {"300 K": [673, 474, 277, 92], "600 K": [736, 537, 339, 143], "900 K": [779, 581, 382, 187]}}, "conductivity_over_relaxation_time_1e18_per_ohm_m_s": {"300 K": [0.011, 0.11, 1.1, 9.5], "600 K": [0.0077, 0.077, 0.76, 6.6], "900 K": [0.0054, 0.054, 0.53, 4.7]}, "conductivity_over_relaxation_time_by_axis_1e18_per_ohm_m_s": {"a": {"300 K": [0.016, 0.15, 1.5, 12], "600 K": [0.0097, 0.097, 0.95, 7.8], "900 K": [0.0063, 0.063, 0.62, 5.4]}, "b": {"300 K": [0.0056, 0.056, 0.58, 6.8], "600 K": [0.0058, 0.058, 0.58, 5.7], "900 K": [0.0047, 0.047, 0.47, 4.5]}, "c": {"300 K": [0.013, 0.13, 1.2, 9.5], "600 K": [0.0078, 0.078, 0.76, 6.2], "900 K": [0.0051, 0.051, 0.5, 4.3]}}, "fermi_level_below_the_valence_band_top_eV": {"300 K": [-0.15, -0.09, -0.03, 0.05], "600 K": [-0.36, -0.24, -0.12, 0.02], "900 K": [-0.59, -0.41, -0.23, -0.04]}, "conductivity_mass_in_electron_masses": {"300 K": [2.5, 2.5, 2.5, 3.0], "600 K": [3.6, 3.6, 3.7, 4.3], "900 K": [5.2, 5.2, 5.3, 6.0]}, "seebeck_mass_in_electron_masses": {"300 K": [4.5, 4.5, 4.4, 3.9], "600 K": [3.7, 3.7, 3.6, 3.3], "900 K": [3.2, 3.2, 3.2, 3.0]}, "highest_power_factor_over_relaxation_time_1e10_W_per_m_K2_s": {"300 K": 13, "600 K": 17, "900 K": 18}, "doping_at_that_power_factor_per_cm3": {"300 K": 4e+20, "600 K": 7e+20, "900 K": 1e+21}, "seebeck_coefficient_at_that_power_factor_microvolt_per_K": {"300 K": 171, "600 K": 190, "900 K": 196}, "gap_of_these_bands_eV": 3.51}, "structure": {"cell": {"a": 5.574, "b": 12.697, "c": 5.568}, "sites": [["Sr", "4i", 0, 0.3524, 0], ["Sr", "4j", 0, 0.1453, 0.5], ["Rh", "2a", 0, 0, 0], ["Ta", "2c", 0.5, 0, 0.5], ["O", "4i", 0, 0.1642, 0], ["O", "4j", 0, 0.34, 0.5], ["O", "8o", 0.2529, 0, 0.2539]], "relaxed_in": "r²SCAN", "starting_structure": "a guess, made by putting other elements into another crystal's structure, and relaxing or resizing it with learned potentials"}, "ground_state": {"method": "r²SCAN", "program": "dft", "energy_above_hull_meV_per_atom": 0, "magnetic_order": "none"}, "notes_on_the_results": {"notes": ["The bands are r²SCAN's, corrected by a fit to HSE06's own levels at 38 k-points. Near the edges the fit misses a point that is left out of it by about 5 meV, on average.", "The bands have a gap of 3.51 eV, against a gap of 1.92 eV in r²SCAN with spin–orbit coupling.", "Within 0.3 eV of their top, the valence bands have maxima at the zone-boundary point k = (0.5, 0.5, 0.5) (one valley), at the zone-boundary point k = (0, 1, 0) (one valley), at the zone-boundary point k = (0, 1, 0) (one valley, 0.14 eV lower) and at a point near k = (0.33, 1, 0.5) (2 valleys, 0.28 eV lower). Here k is in the reciprocal axes of the conventional cell. Valleys with a barrier of under 15 meV between them count as one."]}, "run_times": {"this_property": ["r²SCAN+SOC single point with band energies, 7 runs (14 atoms, 48 k-points): from 10 s (bands at 11 k-points) to 36 s (bands at 99 k-points) on 16 vCPUs (AMD EPYC), summing to 2.4 min.", "Gaussian-process model of a hybrid's correction to the bands, 3 runs: 1 s each on 4 vCPUs (AMD EPYC), summing to 3 s.", "HSE06+SOC single point with band energies, 2 runs (14 atoms, 3×3×3 k-mesh, light settings): 51 s (bands at 12 k-points) and 79 s (bands at 18 k-points) on 16 vCPUs (AMD EPYC).", "BoltzTraP2, band interpolation and Boltzmann transport (14 atoms, 6 bands, 216 irreducible k-points): 4 s on 4 vCPUs (AMD EPYC).", "BoltzTraP2, band interpolation and search for valleys (14 atoms, 6 bands, 216 irreducible k-points): 2 s on 4 vCPUs (AMD EPYC).", "Together these used 73 vCPU-minutes."]}}